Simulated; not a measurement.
{"material": "amorphous SiO₂/largely crystalline HfO₂ with an oxide layer of Li, at 10.9×10¹⁴ cations/cm²", "family": "thinner and thicker dipole layers between amorphous silica and largely crystalline hafnia", "design": {"dopant": "Li", "codopant": null, "share": 50, "cations": 12}, "added_cations_1e14_per_cm2": {"Li": 10.88}, "method": "Learned potentials made this structure. NEP89 quenched the two films, and PET-MAD relaxed them, and then, with every mass set to 25 u, melted the middle of the stack at 5000 K, held it at 3200 K for 4.5 ps, cooled it to 1400 K in 9 ps and then to 100 K, and relaxed it. r²SCAN at 500 eV (PAW, Γ point, dipole correction) then relaxed it for up to 12 steps, towards 0.12 eV/Å. Atoms tagged 0 stayed where the potentials put them, and those tagged 2 moved as one body. The undoped stacks' and crystalline oxides' values were calculated beforehand in the DFT code, with the same PAW files. A threshold shift is the vacuum step of a blank, which is the same stack with a layer of HfO₂, less this stack's. The blank's layer has as many cations as this one. What HSE06 adds to the blank is taken from a blank with eight. No cell was tested for whether bonds still join the silica to the hafnia.", "check_against_measurements": "At this dose the method failed its check. With La, Al and Y, mean shifts from the blank were 0.37 V off, where predicting no shift gives 0.29, though the three came out in the measured order. From the stack with no layer, which wasn't the check's zero, they were 0.20 V off. The measured values were interpolated or scaled from other doses, and the other elements and quantities are unchecked at this one. No measured shift was compared for Li.", "limits": "There is no silicon channel, gate metal or fixed charge, and the layer was put at the interface by hand. The potentials have no explicit long-range electrostatics. PET-MAD's energies favour large dipoles more than r²SCAN's do, so it probably exaggerates differences between layers. The slab's free faces can set its gap. The melt's height is fixed by an assumed volume for each oxide, which the added thickness mostly repeats.", "note": "This is one small glass. Its step scatters from glass to glass by 0.6 to 1.2 V, depending on the layer, so only the mean of many is a prediction. A state's shares are as the DFT code divides it among the atoms, and another division would give other shares.", "zero_of_the_shifts": "The blank only adds HfO₂ to HfO₂, which should shift nothing, yet its vacuum step lies 0.41 ± 0.05 V from that of the stack with no layer, for an unknown cause. So the zero of these shifts is unsure by about that much, and those from the blank were mostly more negative than the measured ones.", "threshold_shift_of_all_cells_V": {"mean": -1.073, "standard_error": 0.085, "cells": 125, "mean_from_the_stack_with_no_layer": -0.671}, "r2SCAN": {"vacuum_step_hafnia_less_silica_eV": -1.596, "slab_gap_eV": 4.087, "highest_filled_state_shares": {"O": 0.95, "Si": 0.03, "Hf": 0.01, "Li": 0.0}, "lowest_empty_state_shares": {"O": 0.39, "Si": 0.0, "Hf": 0.61, "Li": 0.0}, "threshold_shift_V": -0.131, "largest_force_left_eV_per_angstrom": 0.084, "dopants": {"Li": {"effective_coordination_number": 3.21, "oxygen_bond_angstrom": 1.939, "share_of_its_oxygens_on_Si": 0.73, "share_of_its_oxygens_on_Hf": 0.57}}, "Si_O_Si_bridges": 38, "oxygens_on_one_Si": 20, "O_O_bonds": 0}, "structure_from_the_learned_potentials": {"cell_angstrom": [10.5, 10.5, 28.0], "elements": "O O O Si O Si Si Si Si O O O Si O O Si O O Si O Si O O Si O Si O Si O Si O O O O O Si O O Si O Si O O O O O O Si O O O O O O O Si O Si Si Si Si O Si O O O O O Si O O O O Hf O Hf Hf O O O O O O O O O Hf Hf O O O Hf O Hf O O O O Hf O Hf O O O Hf O Hf Hf O O O O Hf Hf Hf O Hf Hf O Hf O O O Hf Hf Hf O O O Hf O Hf O O O O O O O O Hf O O O Li Li Li Li O Li O O O O Li Li Li Li O Li Li Li", "tags": "101001111001011111000011000010001111110101010010000100011110101101010100221221221222211121211122222122112111212212211112111122121221112121111222111111111111111111", "positions_angstrom": [[5.734, 6.361, 10.895], [8.64, 5.703, 7.723], [1.997, 9.702, 9.342], [5.654, 4.928, 6.914], [6.681, 10.021, 9.023], [5.345, 0.376, 8.852], [4.775, 7.447, 11.554], [1.573, 1.868, 15.885], [1.398, 4.718, 9.5], [6.353, 4.644, 8.36], [8.553, 8.902, 7.605], [3.791, 6.591, 12.549], [1.719, 0.686, 8.704], [7.842, 10.387, 12.281], [1.753, 5.201, 13.508], [9.232, 0.052, 11.519], [5.005, 0.877, 10.309], [0.889, 2.78, 14.731], [2.967, 1.622, 6.135], [2.766, 3.223, 5.824], [8.082, 9.222, 9.102], [2.188, 3.916, 8.193], [7.626, 7.858, 9.754], [2.569, 1.603, 11.533], [8.873, 7.211, 5.576], [7.969, 4.474, 8.57], [9.904, 9.843, 5.564], [2.728, 4.519, 6.778], [3.773, 8.175, 10.435], [0.227, 0.651, 6.105], [0.451, 7.987, 6.946], [4.494, 1.259, 5.642], [1.492, 2.63, 12.228], [9.164, 10.079, 9.956], [8.15, 4.58, 10.145], [3.305, 8.764, 9.017], [1.919, 1.623, 10.009], [9.564, 7.118, 11.257], [8.563, 2.838, 6.182], [3.933, 2.492, 11.968], [8.208, 5.837, 6.153], [9.782, 3.975, 12.857], [2.876, 1.287, 7.729], [9.719, 1.613, 11.559], [8.455, 3.114, 7.796], [5.592, 3.574, 6.048], [8.751, 5.513, 15.183], [9.53, 8.482, 6.392], [0.432, 0.506, 7.721], [6.58, 5.996, 6.105], [1.726, 0.815, 5.443], [2.281, 5.274, 10.786], [4.114, 5.325, 7.039], [0.811, 6.047, 8.732], [7.326, 1.817, 5.767], [10.406, 7.865, 12.345], [5.327, 0.823, 13.768], [5.082, 2.384, 13.171], [8.444, 6.801, 14.213], [1.43, 6.865, 7.48], [10.5, 3.065, 11.718], [1.761, 5.754, 6.329], [2.298, 6.061, 12.248], [0.261, 3.798, 10.235], [8.563, 4.352, 5.497], [6.671, 6.527, 16.868], [5.712, 1.647, 7.881], [4.365, 9.695, 8.245], [5.797, 2.002, 6.31], [7.606, 6.184, 12.994], [2.737, 7.598, 8.11], [9.898, 2.016, 5.801], [8.132, 3.147, 20.744], [9.606, 10.146, 22.128], [3.815, 10.398, 17.263], [9.607, 3.146, 22.128], [1.768, 8.396, 21.025], [4.252, 8.114, 18.375], [0.401, 4.894, 22.496], [2.881, 6.646, 20.74], [9.968, 7.293, 13.819], [5.602, 6.648, 20.546], [8.46, 1.398, 22.557], [3.209, 4.896, 22.554], [8.13, 6.649, 20.744], [6.478, 2.863, 12.568], [5.725, 3.256, 18.439], [0.464, 6.5, 18.265], [0.401, 8.397, 22.499], [6.782, 8.398, 18.813], [5.601, 10.146, 20.547], [5.298, 9.904, 18.46], [4.487, 4.88, 17.827], [8.315, 5.02, 17.246], [0.355, 3.146, 20.54], [5.65, 1.396, 22.503], [2.884, 3.146, 20.74], [8.461, 8.398, 22.557], [4.355, 3.145, 22.13], [1.471, 1.39, 18.987], [7.019, 1.398, 21.032], [3.208, 1.397, 22.554], [1.164, 8.497, 18.569], [2.735, 1.09, 15.082], [7.02, 4.897, 21.03], [5.49, 8.681, 12.291], [5.434, 6.532, 18.437], [0.236, 10.445, 18.363], [0.352, 10.145, 20.541], [6.396, 10.173, 16.723], [0.353, 6.647, 20.542], [8.462, 4.899, 22.556], [7.746, 8.35, 16.928], [7.017, 8.398, 21.034], [1.77, 4.895, 21.025], [9.462, 1.664, 18.424], [0.215, 4.67, 14.886], [4.548, 0.99, 15.709], [9.625, 4.921, 18.744], [4.352, 10.146, 22.131], [1.641, 4.907, 18.931], [6.862, 4.96, 18.947], [0.633, 0.646, 16.44], [7.723, 6.349, 10.964], [1.769, 1.397, 21.024], [9.606, 6.647, 22.128], [1.476, 7.503, 12.133], [5.65, 4.896, 22.501], [9.185, 7.067, 17.442], [4.353, 6.645, 22.131], [5.605, 3.146, 20.546], [7.964, 1.226, 17.079], [10.344, 9.518, 12.24], [8.271, 1.21, 15.206], [3.208, 8.396, 22.552], [8.959, 9.858, 17.491], [0.401, 1.397, 22.496], [6.494, 1.304, 18.841], [4.773, 2.431, 16.95], [1.057, 5.828, 16.437], [0.364, 3.211, 18.376], [2.88, 10.147, 20.741], [8.129, 10.147, 20.744], [5.649, 8.396, 22.506], [7.86, 4.076, 12.998], [1.949, 9.251, 11.331], [7.434, 1.314, 13.489], [2.553, 3.38, 13.633], [7.759, 8.11, 14.89], [2.649, 4.66, 17.387], [7.252, 3.25, 17.11], [2.674, 0.161, 12.139], [9.829, 3.734, 16.576], [1.932, 2.962, 17.025], [6.275, 10.116, 11.166], [5.548, 2.645, 10.715], [2.786, 8.847, 17.561], [4.29, 10.081, 12.672], [4.448, 3.122, 14.449], [9.973, 0.676, 14.817], [6.89, 9.169, 13.424], [4.809, 4.081, 15.91]]}, "structure_after_r2SCAN": {"cell_angstrom": [10.5, 10.5, 28.0], "elements": "O O O Si O Si Si Si Si O O O Si O O Si O O Si O Si O O Si O Si O Si O Si O O O O O Si O O Si O Si O O O O O O Si O O O O O O O Si O Si Si Si Si O Si O O O O O Si O O O O Hf O Hf Hf O O O O O O O O O Hf Hf O O O Hf O Hf O O O O Hf O Hf O O O Hf O Hf Hf O O O O Hf Hf Hf O Hf Hf O Hf O O O Hf Hf Hf O O O Hf O Hf O O O O O O O O Hf O O O Li Li Li Li O Li O O O O Li Li Li Li O Li Li Li", "tags": "101001111001011111000011000010001111110101010010000100011110101101010100221221221222211121211122222122112111212212211112111122121221112121111222111111111111111111", "positions_angstrom": [[5.663, 6.376, 10.854], [8.64, 5.703, 7.723], [1.995, 9.714, 9.342], [5.654, 4.928, 6.914], [6.681, 10.021, 9.023], [5.341, 0.365, 8.839], [4.72, 7.454, 11.553], [1.4, 1.992, 15.778], [1.386, 4.716, 9.489], [6.353, 4.644, 8.36], [8.553, 8.902, 7.605], [3.736, 6.601, 12.556], [1.719, 0.686, 8.704], [7.796, 10.403, 12.233], [1.683, 5.206, 13.51], [9.202, 0.073, 11.501], [4.988, 0.842, 10.306], [0.55, 2.798, 14.648], [2.967, 1.622, 6.135], [2.766, 3.223, 5.824], [8.082, 9.222, 9.102], [2.188, 3.916, 8.193], [7.578, 7.866, 9.728], [2.478, 1.651, 11.507], [8.873, 7.211, 5.576], [7.969, 4.474, 8.57], [9.904, 9.843, 5.564], [2.728, 4.519, 6.778], [3.708, 8.195, 10.455], [0.227, 0.651, 6.105], [0.451, 7.987, 6.946], [4.494, 1.259, 5.642], [1.405, 2.668, 12.215], [9.155, 10.099, 9.939], [8.138, 4.578, 10.145], [3.292, 8.768, 9.013], [1.848, 1.654, 9.984], [9.495, 7.132, 11.226], [8.563, 2.838, 6.182], [3.846, 2.56, 11.844], [8.208, 5.837, 6.153], [9.679, 4.063, 12.771], [2.876, 1.287, 7.729], [9.653, 1.646, 11.558], [8.455, 3.114, 7.796], [5.592, 3.574, 6.048], [8.581, 5.622, 15.109], [9.53, 8.482, 6.392], [0.432, 0.506, 7.721], [6.58, 5.996, 6.105], [1.726, 0.815, 5.443], [2.245, 5.266, 10.796], [4.114, 5.325, 7.039], [0.811, 6.047, 8.732], [7.326, 1.817, 5.767], [10.349, 7.883, 12.303], [5.234, 0.919, 13.627], [5.017, 2.474, 13.02], [8.32, 6.907, 14.134], [1.43, 6.865, 7.48], [10.422, 3.111, 11.679], [1.761, 5.754, 6.329], [2.243, 6.062, 12.248], [0.22, 3.808, 10.194], [8.563, 4.352, 5.497], [6.465, 6.712, 16.739], [5.712, 1.647, 7.881], [4.364, 9.684, 8.24], [5.797, 2.002, 6.31], [7.495, 6.259, 12.927], [2.737, 7.598, 8.11], [9.898, 2.016, 5.801], [7.871, 3.332, 20.605], [9.345, 10.331, 21.99], [3.621, 10.552, 17.061], [9.347, 3.331, 21.99], [1.508, 8.581, 20.886], [4.023, 8.3, 18.233], [0.141, 5.079, 22.357], [2.621, 6.831, 20.602], [9.874, 7.323, 13.776], [5.342, 6.833, 20.408], [8.2, 1.582, 22.418], [2.949, 5.081, 22.416], [7.869, 6.834, 20.606], [6.403, 2.929, 12.381], [5.478, 3.433, 18.293], [0.239, 6.68, 18.14], [0.14, 8.582, 22.36], [6.549, 8.585, 18.674], [5.341, 10.331, 20.409], [5.077, 10.082, 18.304], [4.263, 5.07, 17.656], [8.089, 5.185, 17.146], [0.094, 3.33, 20.402], [5.389, 1.581, 22.365], [2.623, 3.331, 20.601], [8.2, 8.583, 22.418], [4.095, 3.33, 21.992], [1.25, 1.583, 18.847], [6.758, 1.582, 20.894], [2.948, 1.582, 22.415], [0.961, 8.665, 18.459], [2.598, 1.366, 14.914], [6.76, 5.082, 20.892], [5.445, 8.699, 12.261], [5.2, 6.716, 18.285], [0.023, 10.609, 18.228], [0.092, 10.33, 20.403], [6.2, 10.355, 16.574], [0.092, 6.832, 20.403], [8.201, 5.084, 22.417], [7.549, 8.526, 16.802], [6.756, 8.583, 20.895], [1.51, 5.08, 20.886], [9.257, 1.829, 18.293], [0.028, 4.759, 14.809], [4.408, 1.16, 15.549], [9.399, 5.097, 18.63], [4.092, 10.331, 21.993], [1.419, 5.082, 18.8], [6.614, 5.147, 18.817], [0.508, 0.745, 16.332], [7.658, 6.356, 10.916], [1.509, 1.582, 20.886], [9.345, 6.832, 21.989], [1.413, 7.496, 12.118], [5.389, 5.081, 22.362], [8.97, 7.243, 17.331], [4.093, 6.83, 21.992], [5.344, 3.33, 20.408], [7.754, 1.412, 16.962], [10.309, 9.53, 12.197], [8.052, 1.447, 15.091], [2.947, 8.581, 22.414], [8.749, 10.035, 17.376], [0.14, 1.582, 22.357], [6.262, 1.482, 18.709], [4.526, 2.586, 16.832], [0.833, 5.969, 16.333], [0.152, 3.388, 18.244], [2.62, 10.332, 20.602], [7.869, 10.332, 20.605], [5.388, 8.581, 22.367], [7.743, 4.136, 12.914], [1.938, 9.25, 11.329], [7.31, 1.383, 13.334], [2.463, 3.396, 13.613], [7.645, 8.229, 14.78], [2.415, 4.872, 17.241], [7.016, 3.425, 16.998], [2.608, 0.211, 12.109], [9.593, 3.859, 16.489], [1.711, 3.162, 16.854], [6.301, 10.067, 11.079], [5.488, 2.665, 10.564], [2.569, 9.019, 17.368], [4.308, 10.209, 12.42], [4.435, 3.229, 14.312], [9.799, 1.264, 14.65], [6.778, 9.294, 13.4], [4.575, 4.253, 15.773]]}, "run_times": ["melt and quench of 2 cells with the learned potential PET-MAD, 64 runs (162 atoms): 2,382 to 5,534 s each on 4 vCPUs (AMD EPYC, Intel Xeon).", "r²SCAN relaxation, 125 runs (162 atoms): 84 to 815 s each on 16 vCPUs (AMD EPYC, Intel Xeon).", "HSE06 single point, 4 runs (162 atoms): 413 to 590 s each on 16 vCPUs (AMD EPYC)."]}